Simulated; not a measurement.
{"formula": "Nb2Te3O11", "space_group": "P2_12_12", "property": "orbital make-up of the electronic states", "method": {"name": "r²SCAN, with Löwdin's projections of the states", "program": "our DFT code", "known_error": "In our tests on 61 crystals, our DFT code and VASP agreed within 0.05 eV on a centre and 1 point on a share nine times in ten, but another choice of orbitals often changes a share by 10 to 60% of itself, and typically moves a centre by 0.1 eV, or by 0.3 for an early metal's d and 0.7 for a metal's p."}, "notes": ["Our DFT code projects the states on free atoms' orbitals, made orthogonal by Löwdin's method, and our own script averages over energy, so counts and shares are approximate.", "A shell's centre is the mean energy of the middle 80% of its filled states, over all its element's atoms, and its marks are the means around their 10% and 90% points. Its count includes its share of the bonds, so a formally empty shell has one too.", "What a shell has below the lowest energy that is counted, as in the 2s bands of N, O and F, is left out, so its count can be short.", "Energies are from the valence-band top, and states are counted down to −12 eV, or −17 for Te 5s. A shell may have gaps between its marks, so its centre is a mean and needn't be a level. Weight in a distant band can pull a mark far out, and the centre too.", "The shares of the highest filled and the lowest empty state are means over any states that are degenerate with them. Those within 0.3 eV can differ, since a flatter band nearby can outweigh that state.", "The rest of the states lies in shells that aren't named, such as most elements' outer s, or in no orbital, as between the atoms. Most metals' empty p shells aren't projected on, so their neighbours' counts and shares take in part of that weight.", "These states are calculated without spin–orbit coupling, which would split Te 5p.", "The remaining notes are on the crystal's structure and ground state.", "In a wide-gap oxide of Ti, V, Nb, Ta, Mo or W, the gap in r²SCAN is typically 0 to 15% below the measured edge of absorption, by our tests."], "structure": {"cell": {"a": 7.8, "b": 15.764, "c": 4.028}, "sites": [["Nb", "4c", 0.1284, 0.3983, 0.2523], ["Te", "2a", 0, 0, 0.1372], ["Te", "4c", 0.1902, 0.2032, 0.8587], ["O", "2b", 0, 0.5, 0.1959], ["O", "4c", 0.0819, 0.6722, 0.2114], ["O", "4c", 0.1366, 0.1148, 0.1597], ["O", "4c", 0.1461, 0.9563, 0.8063], ["O", "4c", 0.1485, 0.3933, 0.697], ["O", "4c", 0.2486, 0.782, 0.8123]], "relaxed_in": "r²SCAN", "starting_structure": "a measured one from the Crystallography Open Database"}, "values": {"filled_shells": {"Nb 4d": {"electrons_per_atom": 2.5, "centre_eV": -4.03, "lower_mark_eV": -6.0, "upper_mark_eV": -2.2}, "Te 5s": {"electrons_per_atom": 1.4, "centre_eV": -8.07, "lower_mark_eV": -11.0, "upper_mark_eV": -1.1}, "Te 5p": {"electrons_per_atom": 1.8, "centre_eV": -4.55, "lower_mark_eV": -6.4, "upper_mark_eV": -1.4}, "O 2p": {"electrons_per_atom": 4.9, "centre_eV": -2.87, "lower_mark_eV": -5.9, "upper_mark_eV": -1.1}}, "shares_within_0.3_eV_of_the_valence_band_top_percent": {"O 2p": 69, "Te 5s": 15, "Te 5p": 12, "the rest": 4}, "shares_within_0.3_eV_of_the_conduction_band_bottom_percent": {"Nb 4d": 66, "O 2p": 15, "Te 5p": 14, "the rest": 6}, "shares_of_the_highest_filled_state_percent": {"O 2p": 71, "Te 5s": 14, "Te 5p": 11, "the rest": 3}, "shares_of_the_lowest_empty_state_percent": {"Nb 4d": 68, "O 2p": 13, "Te 5p": 13, "the rest": 6}}, "ground_state": {"method": "r²SCAN", "program": "our DFT code", "energy_above_hull_meV_per_atom": 0, "magnetic_order": "none"}, "run_times": {"this_property": ["Our DFT code, r²SCAN single point with density of states (32 atoms, 72 k-points, 392-point k-mesh for the density of states): 2.0 min on 16 vCPUs (AMD EPYC)."]}}